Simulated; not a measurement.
{"formula": "Ca2ZrSi4O12", "space_group": "P2_1/m", "property": "spin–orbit splittings at the band edges", "method": {"name": "r²SCAN with spin–orbit coupling", "program": "dft", "known_error": "In our tests on 11 semiconductors with no atom heavier than tellurium, r²SCAN's split-off energies were typically 5% under the measured ones (in Carrier and Wei, arXiv:cond-mat/0403409), while its gaps are usually too narrow, and its spin splittings have had only one test against measurement (Sakano et al., arXiv:1205.3005)."}, "notes": ["The bands, and so the gap, were made self-consistent with spin–orbit coupling, with no atom moved.", "The crystal has an inversion, which with time reversal keeps every level twofold, so no band's spins are split.", "Coordinates of k are in the reciprocal axes of the conventional cell.", "The remaining notes are on the crystal's structure and ground state.", "The gap in r²SCAN is typically 20 to 30% too narrow, by our tests."], "structure": {"cell": {"a": 5.328, "b": 13.696, "c": 7.416, "beta": 109.05}, "sites": [["Ca", "2a", 0, 0, 0], ["Ca", "2e", 0.1673, 0.25, 0.3133], ["Zr", "2c", 0, 0, 0.5], ["Si", "4f", 0.4316, 0.6401, 0.8846], ["Si", "4f", 0.4338, 0.6381, 0.3199], ["O", "2e", 0.6302, 0.25, 0.6308], ["O", "2e", 0.6943, 0.25, 0.1919], ["O", "4f", 0.2091, 0.5667, 0.3437], ["O", "4f", 0.2149, 0.5635, 0.7586], ["O", "4f", 0.2654, 0.1193, 0.5448], ["O", "4f", 0.2743, 0.1327, 0.1202], ["O", "4f", 0.4023, 0.6267, 0.0952]], "relaxed_in": "r²SCAN", "starting_structure": "a calculated one from the Materials Project"}, "values": {"r²SCAN_gap_without_the_coupling_eV": 5.62, "r²SCAN_gap_with_the_coupling_eV": 5.61, "valence_top_at": "zone-boundary point k = (0, 0, 0.5)", "conduction_bottom_at": "Γ", "valence_spin_splitting_meV": 0, "valence_spin_splitting_coefficient_α_eV_Å": 0, "conduction_spin_splitting_meV": 0, "conduction_spin_splitting_coefficient_α_eV_Å": 0}, "ground_state": {"method": "r²SCAN", "program": "dft", "energy_above_hull_meV_per_atom": 12, "magnetic_order": "none"}, "notes_on_the_results": {"notes": ["Without the coupling, neither edge is a threefold level that lies clear of the other bands, so no split-off energy is given."]}, "run_times": {"this_property": ["r²SCAN+SOC single point with band energies (38 atoms, 20 k-points, with a search for the band edges over many further k-points): 17 min on 16 vCPUs (AMD EPYC)."]}}